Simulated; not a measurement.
{"formula": "Ta3WB4", "space_group": "Amm2", "property": "Bader charges", "method": {"name": "r²SCAN, with Bader's analysis of the density", "program": "our DFT code", "known_error": "In our tests on over 100 crystals, our DFT code's and VASP's mean charges of an element differed by 0.01 e in the median, and by about 0.3 e at most, in perchlorates, where our DFT code's match a calculation with all the electrons."}, "notes": ["Sites are numbered by element in the order of the structure's list, and are given only where an element's atoms differ by 0.05 e or more.", "A Bader charge is not an oxidation state: in a salt it's usually smaller, and in an alloy it also counts how the atoms share the space.", "Our own script averages the atoms' charges, and gives any maximum of the density on a bond between two like atoms of a non-metal or metalloid to those atoms.", "Electrons between the atoms, as in an electride, count as an atom's unless the density has a maximum there.", "The values leave out spin–orbit coupling."], "values": {"mean_charges_e": {"Ta": 1.22, "W": 0.54, "B": -1.05}, "charges_of_unlike_sites_e": {"Ta1": 1.16, "Ta2": 1.25, "B1": -1.13, "B2": -1.02, "B3": -1.03}, "mean_basin_volumes_Å3": {"Ta": 12.4, "W": 14.2, "B": 9.1}}, "structure": {"cell": {"a": 6.276, "b": 3.251, "c": 8.613}, "sites": [["Ta", "2a", 0, 0, 0], ["Ta", "4c", 0.2525, 0, 0.2915], ["W", "2b", 0.5, 0, 1.001], ["B", "2a", 0, 0, 0.7062], ["B", "2b", 0.5, 0, 0.7046], ["B", "4c", 0.2516, 0, 0.5844]], "relaxed_in": "r²SCAN", "starting_structure": "a calculated one, made by putting other elements into a structure from the Materials Project or the Crystallography Open Database and relaxing it with the learned potential PET-OMat"}, "ground_state": {"method": "r²SCAN", "program": "our DFT code", "energy_above_hull_meV_per_atom": 1, "magnetic_order": "none"}, "run_times": {"this_property": ["Our DFT code, r²SCAN single point with Bader charges (8 atoms, 1,024 k-points): 43 s on 4 vCPUs (AMD EPYC)."]}}